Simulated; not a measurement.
{"formula": "YTaO4", "space_group": "P2_1/c", "property": "Seebeck coefficient against doping and temperature", "of": {"carriers": "electrons"}, "method": {"name": "Boltzmann equation at a constant relaxation time, on HSE06's bands with spin–orbit coupling, as our own script fitted them to its levels and r²SCAN's", "program": "The DFT code and BoltzTraP2 26.3.1", "known_error": "In our only tests with gaps over 1 eV in r²SCAN, on three oxides and TiCoSb, whose gaps reach 2.2 eV, it fell short of all 14 measured coefficients, typically by a third."}, "notes": ["BoltzTraP2 interpolated the bands from 284 k-points that symmetry leaves distinct, and misses further points near the edges by about 2 meV.", "Each mass is that of one parabolic band with as many electrons and the same conductivity or Seebeck coefficient.", "While one sign of carrier conducts, the coefficient depends on how the relaxation time changes with energy, and not on its length. The second set of values has scattering in proportion to the density of states, which in doped crystals missed measurements by more, nearly always falling short, and sometimes had the wrong sign.", "Doping only moves the Fermi level in the static crystal's bands, which is crude at 10²¹ per cm³. Phonon drag and polarons are left out, and whether the crystal can be so doped or so heated isn't calculated.", "The remaining notes are on the crystal's structure and ground state.", "In a wide-gap oxide of Ti, V, Nb, Ta, Mo or W, the gap in r²SCAN is typically 0 to 15% below the measured edge of absorption, by our tests."], "caution": "Some of these results are doubtful; see the notes after them.", "values": {"net_doping_per_cm3": [1e+18, 1e+19, 1e+20, 1e+21], "seebeck_coefficient_microvolt_per_K": {"300 K": [-684, -486, -291, -113], "600 K": [-760, -561, -363, -170], "900 K": [-798, -599, -401, -205]}, "seebeck_coefficient_with_scattering_by_density_of_states_microvolt_per_K": {"300 K": [-629, -431, -240, -96], "600 K": [-727, -529, -333, -149], "900 K": [-771, -573, -375, -182]}, "seebeck_coefficient_by_axis_microvolt_per_K": {"best conducting": {"300 K": [-688, -490, -295, -118], "600 K": [-766, -568, -370, -177], "900 K": [-804, -606, -408, -211]}, "second": {"300 K": [-679, -481, -285, -101], "600 K": [-737, -539, -340, -141], "900 K": [-765, -567, -368, -168]}, "third": {"300 K": [-657, -459, -263, -82], "600 K": [-721, -523, -325, -130], "900 K": [-760, -561, -363, -168]}}, "conductivity_over_relaxation_time_1e18_per_ohm_m_s": {"300 K": [0.015, 0.15, 1.5, 14], "600 K": [0.014, 0.14, 1.4, 13], "900 K": [0.013, 0.13, 1.3, 12]}, "conductivity_over_relaxation_time_by_axis_1e18_per_ohm_m_s": {"best conducting": {"300 K": [0.035, 0.35, 3.5, 34], "600 K": [0.033, 0.33, 3.3, 33], "900 K": [0.032, 0.32, 3.2, 31]}, "second": {"300 K": [0.007, 0.07, 0.7, 6.3], "600 K": [0.0058, 0.058, 0.57, 5.1], "900 K": [0.0047, 0.047, 0.46, 4.2]}, "third": {"300 K": [0.0033, 0.033, 0.32, 2.4], "600 K": [0.0023, 0.023, 0.23, 1.9], "900 K": [0.0018, 0.018, 0.18, 1.5]}}, "fermi_level_above_the_conduction_band_bottom_eV": {"300 K": [-0.14, -0.08, -0.02, 0.07], "600 K": [-0.34, -0.22, -0.1, 0.05], "900 K": [-0.55, -0.37, -0.19, 0.01]}, "conductivity_mass_in_electron_masses": {"300 K": [1.9, 1.9, 1.9, 2.0], "600 K": [2.0, 2.0, 2.0, 2.1], "900 K": [2.2, 2.2, 2.2, 2.3]}, "seebeck_mass_in_electron_masses": {"300 K": [4.4, 4.4, 4.4, 4.2], "600 K": [3.9, 3.9, 3.9, 3.7], "900 K": [3.5, 3.5, 3.5, 3.3]}, "highest_power_factor_over_relaxation_time_1e10_W_per_m_K2_s": {"300 K": 20, "600 K": 38, "900 K": 51}, "doping_at_that_power_factor_per_cm3": {"300 K": 6e+20, "600 K": 1e+21, "900 K": 1e+21}, "seebeck_coefficient_at_that_power_factor_microvolt_per_K": {"300 K": -152, "600 K": -170, "900 K": -205}, "gap_of_these_bands_eV": 5.37}, "structure": {"cell": {"a": 7.515, "b": 5.311, "c": 7.542, "beta": 98.26}, "sites": [["Y", "4e", 0.146, 0.2218, 0.3897], ["Ta", "4e", 0.336, 0.7295, 0.1856], ["O", "4e", 0.1112, 0.5127, 0.1705], ["O", "4e", 0.1743, 0.0014, 0.1195], ["O", "4e", 0.3317, 0.6278, 0.9365], ["O", "4e", 0.4336, 0.0976, 0.8097]], "relaxed_in": "r²SCAN", "starting_structure": "a calculated one from the Alexandria database"}, "ground_state": {"method": "r²SCAN", "program": "dft", "energy_above_hull_meV_per_atom": 21, "magnetic_order": "none"}, "notes_on_the_results": {"notes": ["The bands are r²SCAN's, corrected by a fit to HSE06's own levels at 38 k-points. Near the edges the fit misses a point that is left out of it by about 4 meV, on average.", "The bands have a gap of 5.37 eV, against a gap of 4.27 eV in r²SCAN with spin–orbit coupling.", "Within 0.3 eV of their bottom, the conduction bands have minima at the zone-boundary point k = (0.5, 0.5, 0) (one valley, shared by 2 bands). Here k is in the reciprocal axes of the conventional cell. Valleys with a barrier of under 15 meV between them count as one.", "The values without an axis are for grains of all orientations side by side. In so low a symmetry the axes are the conductivity's principal ones, which are found anew at each doping and temperature. It can conduct under 5% as well along the third as it does at best, so the coefficient there is of little use.", "The highest power factor is sought among the dopings of 10¹⁷ to 10²¹ per cm³ that give the coefficient the carriers' own sign, and leave the Fermi level within 0.5 eV of the gap. At 600 and 900 K it is still rising at one of those limits.", "The remaining notes are on the crystal's structure and ground state.", "The crystal lies 21 meV per atom above another structure of this formula, a measured one (COD 1535553) in space group P2/c."]}, "run_times": {"this_property": ["r²SCAN+SOC single point with band energies, 8 runs (24 atoms, 32 k-points): from 17 s (bands at 8 k-points) to 76 s (bands at 65 k-points) on 16 vCPUs, summing to 5.0 min.", "Gaussian-process model of a hybrid's correction to the bands, 3 runs: 2 to 3 s each on 4 vCPUs (Intel Xeon), summing to 8 s.", "HSE06+SOC single point with band energies, 4 runs (24 atoms, 18 k-points, light settings): from 55 s (bands at 6 k-points) to 1.9 min (bands at 9 k-points) on 32 vCPUs (AMD EPYC), summing to 5.7 min.", "BoltzTraP2, band interpolation and Boltzmann transport (24 atoms, 23 bands, 284 irreducible k-points): 9 s on 4 vCPUs (Intel Xeon).", "BoltzTraP2, band interpolation and search for valleys (24 atoms, 23 bands, 284 irreducible k-points): 3 s on 4 vCPUs (Intel Xeon).", "Together these used 4.4 vCPU-hours."]}}